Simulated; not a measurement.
{"material": "amorphous Y₀.₆P₀.₄O₁.₉ on GaN", "family": "amorphous insulators on GaN and silicon carbide", "design": {"channel": "GaN", "host": "Y", "guest": "P", "share": 0.4, "nitrogen": 0}, "what": "one cell of amorphous Y₀.₆P₀.₄O₁.₉", "formula": "Y22O68P14", "method": "Quenched from the melt with the learned potential PET-MAD, which also gave the vibrations, and relaxed with its cell in r²SCAN (our DFT code). The gap with vibrations is from one snapshot, so its difference from the gap at rest is noisy. A gap is at Γ. It passes over one filled level for every 20 anions, and up to as many empty ones that are spread over fewer than ten atoms. The optical permittivity is from r²SCAN in VASP.", "check_against_measurements": {"summary": "Barriers for holes were compared with 18 photoemission values from three groups, mostly of simple oxides on GaN. A change of insulator within one group's values was 0.63 eV off, against 1.03 eV for predicting no change, but among the metal oxides alone it was hardly better than predicting no change. Barriers for electrons failed the same check (1.6 eV off, no better than no change), and oxynitrides, the interface's own dipole and the other properties are unchecked.", "properties": {"barrier for holes": {"bar": "missed, with an error in a change of 0.63 eV, where 0.5 was allowed and predicting no change gives 1.03", "least_change_taken_as_resolved": "0.65 eV"}}, "failed": {"barrier for electrons": "an error in a change of 1.63 eV, against a bar of 0.50 and 1.60 for predicting no change"}}, "known_limit": "Against 12 measured cases on GaN and SiC, ten of this method's conduction edges were within about 0.8 eV, as often high as low. MgO's was about 3 eV too low, and that of an oxide of Al and Ti 1.5 eV too high. So a change in the barrier for electrons between insulators was no better than predicting none.", "caveats": ["By our own rule, a cell is partly crystallised if its cations' strongest Bragg peak is over half a perfect crystal's. Glassy ones have 0.15 to 0.4 of it, and some lie between.", "The hybrid's gaps of these glasses can miss those of real films by about 2 eV either way. Silica's is 9.9 eV against a measured 8.9 (Afanas'ev and Stesmans, 2000), and MgO's barriers on GaN are 2.3 eV for holes and 0.1 for electrons, against a measured 1.2 and 2.8 (Supardan and colleagues, 2019)."], "quench_ps": 14.1, "partly_crystallised": false, "density_g_cm3": 3.748, "optical_permittivity_zz": 2.918, "gap_ev": {"r2scan": 4.622, "hse06": 5.67, "dielectric_dependent_pbe0": 7.28, "dielectric_dependent_pbe0_with_vibrations": 7.025}, "cations": {"P": {"anions_around": 4.0, "median_bond_angstrom": 1.538}, "Y": {"anions_around": 6.455, "median_bond_angstrom": 2.318}}, "largest_force_left_ev_angstrom": 0.051, "structure_from_learned_potential": {"lattice_angstrom": [[11.58, 0.0, 0.0], [0.0, 11.58, 0.0], [0.0, 0.0, 11.58]], "sites_fractional": [["O", 0.5937, 0.584, 0.9565], ["O", 0.9787, 0.6647, 0.1657], ["Y", 0.2982, 0.4152, 0.4896], ["O", 0.6694, 0.744, 0.7384], ["P", 0.1486, 0.6874, 0.5011], ["Y", 0.0281, 0.7707, 0.7657], ["O", 0.2007, 0.1513, 0.873], ["O", 0.5013, 0.6474, 0.5858], ["Y", 0.4813, 0.8844, 0.0052], ["O", 0.4096, 0.2475, 0.9935], ["O", 0.5101, 0.443, 0.5071], ["O", 0.2199, 0.5444, 0.1539], ["Y", 0.3045, 0.3794, 0.1312], ["O", 0.6908, 0.3967, 0.2835], ["O", 0.7891, 0.0817, 0.1224], ["Y", 0.049, 0.3388, 0.0195], ["P", 0.0439, 0.3023, 0.6164], ["O", 0.6834, 0.2169, 0.8861], ["Y", 0.1051, 0.2227, 0.3105], ["O", 0.716, 0.1632, 0.3253], ["Y", 0.9071, 0.7549, 0.3332], ["O", 0.7431, 0.687, 0.2421], ["P", 0.4302, 0.1413, 0.0629], ["P", 0.2208, 0.0407, 0.8022], ["O", 0.7728, 0.4027, 0.8447], ["Y", 0.084, 0.5183, 0.2772], ["O", 0.9538, 0.1211, 0.2513], ["O", 0.3502, 0.0418, 0.0287], ["O", 0.4113, 0.2745, 0.3921], ["O", 0.2508, 0.7523, 0.5568], ["O", 0.0601, 0.6615, 0.5961], ["Y", 0.2407, 0.9179, 0.4192], ["O", 0.1318, 0.2986, 0.5145], ["P", 0.3149, 0.8439, 0.1925], ["O", 0.9887, 0.3588, 0.2101], ["O", 0.3054, 0.4784, 0.6661], ["Y", 0.3404, 0.6586, 0.7159], ["P", 0.4789, 0.517, 0.9522], ["O", 0.3453, 0.0079, 0.7839], ["O", 0.4658, 0.7898, 0.8085], ["O", 0.2161, 0.4117, 0.9637], ["P", 0.0547, 0.0492, 0.6061], ["P", 0.5846, 0.8406, 0.7737], ["O", 0.9901, 0.1696, 0.6215], ["Y", 0.6587, 0.523, 0.152], ["O", 0.5373, 0.6667, 0.2105], ["O", 0.1739, 0.0669, 0.6736], ["P", 0.6295, 0.7572, 0.2311], ["O", 0.578, 0.9122, 0.6597], ["O", 0.4975, 0.0893, 0.35], ["O", 0.3075, 0.7858, 0.0704], ["O", 0.0948, 0.7702, 0.4109], ["Y", 0.7459, 0.5916, 0.8349], ["Y", 0.6105, 0.2789, 0.42], ["O", 0.6842, 0.5802, 0.5037], ["O", 0.1903, 0.5734, 0.4443], ["O", 0.8287, 0.7592, 0.5012], ["O", 0.9806, 0.9769, 0.0921], ["O", 0.8179, 0.6172, 0.0192], ["Y", 0.2009, 0.6247, 0.9892], ["O", 0.3796, 0.5978, 0.9166], ["O", 0.8909, 0.6443, 0.7407], ["O", 0.1038, 0.3233, 0.7301], ["Y", 0.1543, 0.0353, 0.0471], ["P", 0.3917, 0.1609, 0.3262], ["O", 0.9435, 0.3808, 0.5891], ["O", 0.4781, 0.4203, 0.8627], ["O", 0.3689, 0.9806, 0.5193], ["O", 0.2716, 0.1132, 0.3432], ["O", 0.9925, 0.9497, 0.6604], ["Y", 0.4635, 0.0708, 0.6356], ["O", 0.4312, 0.9089, 0.1904], ["P", 0.895, 0.0238, 0.1792], ["P", 0.9471, 0.6392, 0.0389], ["O", 0.8458, 0.9307, 0.2609], ["P", 0.5765, 0.5386, 0.5703], ["O", 0.4682, 0.4712, 0.0777], ["Y", 0.5899, 0.3063, 0.7431], ["O", 0.1482, 0.9466, 0.8612], ["O", 0.0868, 0.0369, 0.4799], ["O", 0.5481, 0.086, 0.0783], ["Y", 0.6432, 0.0138, 0.241], ["O", 0.6246, 0.4931, 0.6866], ["O", 0.2172, 0.3728, 0.3104], ["Y", 0.8859, 0.5736, 0.5587], ["O", 0.6186, 0.8336, 0.3423], ["O", 0.3977, 0.198, 0.1917], ["O", 0.6222, 0.9126, 0.8764], ["O", 0.1868, 0.6917, 0.8096], ["O", 0.611, 0.203, 0.5885], ["O", 0.7179, 0.3598, 0.0517], ["O", 0.8846, 0.2602, 0.972], ["P", 0.7645, 0.3064, 0.9366], ["O", 0.1566, 0.2127, 0.1194], ["O", 0.0151, 0.5277, 0.0065], ["Y", 0.6539, 0.7779, 0.5289], ["O", 0.0004, 0.7329, 0.9613], ["O", 0.2126, 0.9326, 0.2014], ["O", 0.3069, 0.7722, 0.3006], ["Y", 0.2907, 0.3372, 0.8036], ["O", 0.9451, 0.5791, 0.3871], ["O", 0.4165, 0.2381, 0.7136], ["Y", 0.8107, 0.2692, 0.204], ["O", 0.6367, 0.8435, 0.1284]]}, "structure_after_r2scan": {"lattice_angstrom": [[11.775, -0.137, -0.37], [-0.137, 11.457, -0.006], [-0.37, -0.006, 11.434]], "sites_fractional": [["O", 0.5998, 0.5783, 0.9661], ["O", 0.9894, 0.6774, 0.1675], ["Y", 0.304, 0.4076, 0.4962], ["O", 0.6812, 0.7629, 0.7528], ["P", 0.1478, 0.6837, 0.5025], ["Y", 0.0332, 0.767, 0.7595], ["O", 0.2014, 0.1471, 0.8663], ["O", 0.5031, 0.6535, 0.5807], ["Y", 0.468, 0.8939, 0.9953], ["O", 0.3964, 0.2517, 0.9923], ["O", 0.5079, 0.4428, 0.5076], ["O", 0.2168, 0.5442, 0.1547], ["Y", 0.3024, 0.3839, 0.1349], ["O", 0.6896, 0.3908, 0.3002], ["O", 0.783, 0.0935, 0.1267], ["Y", 0.043, 0.3431, 0.0231], ["P", 0.0449, 0.296, 0.6051], ["O", 0.6706, 0.2222, 0.9016], ["Y", 0.113, 0.2197, 0.3085], ["O", 0.7207, 0.1568, 0.3417], ["Y", 0.9057, 0.7535, 0.33], ["O", 0.7403, 0.6882, 0.2322], ["P", 0.4198, 0.1462, 0.0651], ["P", 0.2224, 0.0346, 0.8006], ["O", 0.7615, 0.4069, 0.8531], ["Y", 0.087, 0.5233, 0.2782], ["O", 0.9521, 0.1223, 0.2603], ["O", 0.3377, 0.0446, 0.0335], ["O", 0.4113, 0.2639, 0.4043], ["O", 0.2489, 0.7547, 0.5606], ["O", 0.0593, 0.6583, 0.5918], ["Y", 0.2434, 0.9114, 0.4116], ["O", 0.1312, 0.2953, 0.5074], ["P", 0.3161, 0.8392, 0.1869], ["O", 0.9942, 0.3575, 0.2141], ["O", 0.3093, 0.4771, 0.6709], ["Y", 0.344, 0.6576, 0.718], ["P", 0.4814, 0.5182, 0.9586], ["O", 0.3453, 0.999, 0.7954], ["O", 0.4767, 0.7849, 0.8077], ["O", 0.209, 0.4135, 0.9621], ["P", 0.0623, 0.0406, 0.5915], ["P", 0.5871, 0.8502, 0.7745], ["O", 0.9972, 0.1588, 0.6077], ["Y", 0.6531, 0.5153, 0.1659], ["O", 0.5363, 0.6612, 0.2196], ["O", 0.1815, 0.058, 0.6658], ["P", 0.6272, 0.7563, 0.2271], ["O", 0.574, 0.9105, 0.6529], ["O", 0.5024, 0.0891, 0.3461], ["O", 0.3084, 0.7818, 0.0627], ["O", 0.0963, 0.7619, 0.4035], ["Y", 0.7482, 0.5992, 0.8369], ["Y", 0.6108, 0.2671, 0.4302], ["O", 0.6819, 0.5807, 0.5118], ["O", 0.1899, 0.5684, 0.4521], ["O", 0.8314, 0.7548, 0.4979], ["O", 0.9694, 0.9921, 0.0871], ["O", 0.8317, 0.6499, 0.0077], ["Y", 0.2023, 0.6206, 0.9829], ["O", 0.3853, 0.6019, 0.924], ["O", 0.8908, 0.6381, 0.7371], ["O", 0.1043, 0.3217, 0.7226], ["Y", 0.1445, 0.0319, 0.0419], ["P", 0.3935, 0.1553, 0.3272], ["O", 0.9429, 0.369, 0.5719], ["O", 0.4721, 0.4214, 0.8672], ["O", 0.37, 0.9878, 0.5145], ["O", 0.2751, 0.1034, 0.3301], ["O", 0.001, 0.9385, 0.6414], ["Y", 0.4604, 0.071, 0.6458], ["O", 0.4289, 0.9094, 0.1891], ["P", 0.8896, 0.0301, 0.178], ["P", 0.9591, 0.653, 0.0371], ["O", 0.844, 0.9291, 0.2514], ["P", 0.5733, 0.5428, 0.5725], ["O", 0.4701, 0.4682, 0.0842], ["Y", 0.5809, 0.3135, 0.7523], ["O", 0.1465, 0.9408, 0.8546], ["O", 0.0941, 0.032, 0.4657], ["O", 0.5367, 0.0925, 0.0782], ["Y", 0.6427, 0.0151, 0.2384], ["O", 0.6164, 0.5013, 0.6954], ["O", 0.2246, 0.3734, 0.3121], ["Y", 0.885, 0.5675, 0.5523], ["O", 0.629, 0.8355, 0.3393], ["O", 0.3977, 0.2044, 0.1941], ["O", 0.6086, 0.9385, 0.8728], ["O", 0.1921, 0.6885, 0.8025], ["O", 0.605, 0.2018, 0.6035], ["O", 0.7356, 0.3638, 0.0667], ["O", 0.8824, 0.2599, 0.9652], ["P", 0.7627, 0.3087, 0.9458], ["O", 0.1509, 0.2105, 0.1159], ["O", 0.0096, 0.5323, 0.0097], ["Y", 0.6625, 0.7809, 0.5306], ["O", 0.0267, 0.7388, 0.9617], ["O", 0.2109, 0.9215, 0.1909], ["O", 0.3108, 0.7669, 0.2966], ["Y", 0.2878, 0.3333, 0.8089], ["O", 0.9402, 0.5732, 0.379], ["O", 0.4072, 0.2402, 0.711], ["Y", 0.8155, 0.2722, 0.2289], ["O", 0.6224, 0.8411, 0.1216]]}, "run_times": ["r²SCAN and HSE06 on the channel's crystal in our DFT code (4 atoms): 11 s on 16 vCPUs (Intel Xeon).", "melt, quench and vibrations of the glass with PET-MAD, 6 runs (104 atoms): 1,890 to 2,633 s each on 4 vCPUs (AMD EPYC).", "r²SCAN relaxation of the glass in our DFT code, 6 runs (104 atoms): 141 to 347 s each on 16 vCPUs (AMD EPYC, Intel Xeon).", "levels of the glass in our DFT code, once with HSE06 and twice with dielectric-dependent PBE0, 6 runs (104 atoms): 183 to 404 s each on 16 vCPUs (AMD EPYC, Intel Xeon).", "melt and quench of the insulator on the channel with PET-MAD, 10 runs (287 atoms): 1,027 to 2,068 s each on 16 vCPUs (AMD EPYC).", "r²SCAN relaxation of the stack in our DFT code, 10 runs (377 atoms): 398 to 692 s each on 16 vCPUs (AMD EPYC, Intel Xeon)."]}